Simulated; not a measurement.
{"formula": "MnFe2O4", "space_group": "Fd-3m", "property": "thermal expansion", "method": {"name": "the quasi-harmonic approximation to first order (Grüneisen's relation), by finite displacements in r²SCAN+U", "program": "The DFT code for the forces and stresses, with our own scripts for the phonons and their sums", "known_error": "In our test of r²SCAN on 31 insulators without moments, mostly simple and all bonded in three dimensions, the mean coefficient near 300 K was typically 9% from the measured one, and nine in ten were within 20%."}, "notes": ["The phonons are frozen waves at 2 special wavevectors, in supercells of up to 28 atoms, with the crystal pulled and pushed by up to 0.8%.", "The modes and the stiffness are kept as at 0 K, so above 300 K a real crystal's coefficient usually rises further than these do.", "The full quasi-harmonic approximation, which lets the crystal soften as it swells and here, as a simplification, takes each frequency as a straight line in the strain, tends to overshoot in insulators.", "The listed modes are at the volume of 0 K, and their Grüneisen parameters are for pressure from all sides. A single mode's is less sure than a group's, above all at a low frequency.", "Left out are defects, melting and other changes of phase, and any anharmonicity beyond the modes' shift with strain.", "The spins are held in their order of 0 K at every temperature, so the change of volume as that order is lost, as in Invar, is left out too, as is their heat capacity.", "A mean coefficient is over the directions, and at one temperature unless a range is named. The bulk moduli are Reuss's bound. Those at 0 and 300 K are the static lattice's at those temperatures' volumes, so they have only the softening that comes from swelling. The modes are grouped by frequency, and their Grüneisen parameters are weighted by heat capacity. Those, the thermal pressures and any compliances are at the volume of 0 K with zero-point motion, and the mean coefficient is the thermal pressure over three times the modulus there.", "The remaining notes are on the crystal's structure and ground state.", "In our tests on oxides, the gap in r²SCAN with a U missed measured ones by 0.5 eV on average, and was about as often too wide as too narrow.", "r²SCAN+U can choose the wrong magnetic order, or give one to a crystal that really has none."], "structure": {"origin_choice": 2, "cell": {"a": 8.533}, "sites": [["Mn", "8a", 0.125, 0.125, 0.125], ["Fe", "16d", 0.5, 0.5, 0.5], ["O", "32e", 0.2613, 0.2613, 0.2613]], "relaxed_in": "r²SCAN+U (U = 1.7 eV on Mn and 2.5 eV on Fe)", "starting_structure": "a calculated one from the Materials Project"}, "values": {"mean_linear_expansion_at_300_K_1e-6_per_K": 6.4, "mean_linear_expansion_by_temperature_1e-6_per_K": {"100 K": 1.5, "200 K": 4.7, "300 K": 6.4, "400 K": 7.2, "500 K": 7.6, "700 K": 8.0, "1000 K": 8.3, "1300 K": 8.4}, "mean_linear_expansion_from_300_to_1000_K_1e-6_per_K": 7.8, "fully_quasi_harmonic_expansion_at_300_K_1e-6_per_K": 6.5, "mean_gruneisen_parameter_at_300_K": 1.1, "mean_frequency_by_third_of_the_modes_cm-1": {"lowest": 174, "middle": 334, "highest": 519}, "gruneisen_parameter_by_third_of_the_modes": {"lowest": 0.6, "middle": 1.5, "highest": 1.4}, "part_of_mean_expansion_by_third_of_the_modes_1e-6_per_K": {"lowest": 1.3, "middle": 2.9, "highest": 2.1}, "thermal_pressure_at_300_K_MPa_per_K": 3.2, "zero_point_swelling_percent_of_volume": 0.71, "volume_at_300_K_Å3_per_atom": 11.2, "density_at_300_K_g_per_cm3": 4.88, "static_bulk_modulus_GPa": 172, "bulk_modulus_at_0_K_GPa": 168, "bulk_modulus_at_300_K_GPa": 167, "heat_capacity_at_constant_pressure_at_300_K_J_per_K_mol_atoms": 19.8, "specific_heat_at_300_K_J_per_g_K": 0.6, "calculated_wavevectors": [{"at": "L", "percent_of_zone": 50.0, "modes_as_cm-1_and_gruneisen_parameter": [[88, -0.7], [88, -0.7], [124, -0.8], [126, 0.4], [126, 0.4], [166, 0.9], [166, 0.9], [171, 0.72], [199, 1.14], [199, 1.14], [206, 1.17], [235, 1.38], [246, 1.08], [246, 1.08], [269, 0.81], [300, 1.8], [300, 1.8], [317, 1.62], [317, 1.62], [321, 1.49], [321, 1.49], [326, 2.02], [334, 1.42], [358, 1.45], [358, 1.45], [373, 0.94], [382, 1.33], [382, 1.33], [441, 1.14], [441, 1.14], [445, 1.51], [469, 1.66], [469, 1.66], [514, 1.34], [514, 1.9], [514, 1.9], [543, 1.31], [543, 1.31], [565, 1.23], [581, 1.22], [609, 1.33], [628, 1.27]]}, {"at": "X", "percent_of_zone": 50.0, "modes_as_cm-1_and_gruneisen_parameter": [[112, -1.0], [112, -1.0], [124, -0.3], [124, -0.3], [174, 1.1], [174, 1.1], [177, 1.11], [177, 1.11], [182, 1.06], [182, 1.06], [228, 1.48], [228, 1.48], [241, 0.82], [241, 0.82], [278, 1.34], [278, 1.34], [315, 2.09], [315, 2.09], [317, 1.49], [317, 1.49], [327, 0.88], [327, 0.88], [354, 1.52], [354, 1.52], [357, 1.73], [357, 1.73], [405, 1.22], [405, 1.22], [419, 1.22], [419, 1.22], [495, 1.53], [495, 1.53], [498, 1.06], [498, 1.06], [508, 1.98], [508, 1.98], [532, 1.31], [532, 1.31], [557, 1.36], [557, 1.36], [617, 1.34], [617, 1.34]]}]}, "measured": ["Measured: bulk modulus 185 GPa (spinel).", "Measured: density 5 g/cm³ (spinel, 293 K).", "Measured: density 4.99 g/cm³ (jacobsite, X-ray density).", "Measured: density 4.87 g/cm³ (spinel, X-ray density).", "Measured: heat capacity 149.6 J/(mol K) (300 K).", "Measured: heat capacity 149.22 J/(mol K) (298 K).", "Measured: linear thermal expansion coefficient 12.5 10⁻⁶/K (298 to 1073 K).", "Measured: linear thermal expansion coefficient 12.11 10⁻⁶/K (spinel).", "Measured: volume 10.96 Å³/atom (diffraction)."], "ground_state": {"method": "r²SCAN+U", "program": "dft", "energy_above_hull_meV_per_atom": 0, "magnetic_order": "ferrimagnetic"}, "notes_on_the_results": {"notes": ["As a check, a set that samples the zone more coarsely (one special wavevector, in a supercell of 28 atoms) gives a mean coefficient of 6.4 × 10⁻⁶/K and a mean Grüneisen parameter of 1.10, both at 300 K. Both sets were chosen by the learned potential PET-OMat, which gives 6.2 × 10⁻⁶/K for the mean coefficient at 300 K, on a structure that the potential relaxed and DFT didn't.", "In the coarser set of wavevectors, the Grüneisen parameters of the groups of modes differ by up to 0.02, and their mean frequencies by up to 2%.", "Modes with a negative Grüneisen parameter cancel 6% of what the rest adds to the mean coefficient. In the coarser set that share is 6%.", "In DFT the crystal has no imaginary mode at the wavevectors that were calculated for these numbers, near the volume that zero-point motion gives it. It is stable throughout the zone in the learned potential PET-OMat, on a structure that the potential relaxed and DFT didn't.", "A separate calculation of its harmonic spectrum, by frozen waves, found no imaginary mode at its own wavevectors."]}, "run_times": {"this_property": ["The learned potential PET-OMat, relaxation, and quasi-harmonic phonons in supercells (14-atom unit cell): 69 s on 4 vCPUs (Intel Xeon).", "r²SCAN+U single point, 23 runs (spin-polarised): from 6 s (14 atoms, 5×5×5 k-mesh) to 5.1 min (28 atoms, 72 k-points) on 4 vCPUs, summing to 49 min.", "r²SCAN+U single point, 2 runs (28 atoms, 75 k-points, spin-polarised): 33 to 57 s each on 16 vCPUs.", "r²SCAN+U single point, 3 runs (28 atoms, 75 k-points, spin-polarised): 4 s each on one H100 GPU, summing to 12 s.", "Together these used 3.7 vCPU-hours and 12 s of an H100."]}}